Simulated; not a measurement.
{"material": "amorphous Ti₄₆P₂₄Ta₁₅Zr₁₅", "nominal_atomic_percent": {"P": 24.0, "Ta": 15.0, "Ti": 46.0, "Zr": 15.0}, "how_its_cells_were_made": "The learned potential PET-MAD-S 1.6 cooled 6 melts of about 100 atoms (starting temperature 2500 to 2900 K) at 27 to 32 K/ps, with its pressure corrected to DFT's, to 45% of their starting temperature, and then to 300 K in a few ps. VASP, in r²SCAN at one k-point, without spin, then relaxed each glass's atoms and volume at 0 K. So fast a quench leaves more disorder than a real glass has, and the composition may really crystallise or unmix.", "cells": 6, "density": {"method": "The volume that VASP's r²SCAN gave after the learned potential's quench.", "known_error": "Against 31 measured amorphous metals it was 3% high on average, and its root-mean-square error in a change was 9%.", "g_per_cm3": 6.88}, "resistivity": {"method": "Calculated by the Kubo–Greenwood formula, in r²SCAN without spin, by our plane-wave PAW DFT code, at 500 eV on a shifted 3×3×3 mesh. The formula's delta function is broadened to a half-width of 0.1 eV at 1/e of its height. The cells' conductivities are averaged over the axes and then over the cells. The structure is VASP's relaxed one, with no thermal motion, so the temperature enters only by the Fermi function. Spin–orbit coupling, localisation beyond the cell, and a real sample's impurities, voids and surfaces are left out.", "known_error": "It narrowly missed our bar on 93 measured amorphous metals with under 40% of Mn, Fe and Co. It was about 10% low on average, and the root-mean-square error of the logarithm was 26% (32% among films), against 53% for one constant. By a split made afterwards, the 71 that are based on transition metals give 21% against 28%, with 83% of clearly different pairs in the right order, where our bar is 85%. All ten that measure over 300 µΩ cm came out at 0.4 to 0.7 of that. Only one of the 93 held nitrogen, and none was a boride or phosphide of an early transition metal.", "numerical_tests": "In tests on other cells, a 4×4×4 mesh moved seven resistivities by −2 to +7%. In PBEsol, 200 atoms moved three glasses' by about 1%, and raised a better conductor's by 19%. Our own sum on VASP's matrix elements agreed within 3% in three cells, in r²SCAN and PBEsol.", "cautions": ["Some of these results are doubtful; see the notes after them."], "at_300_k_microohm_cm": 201.0, "its_standard_error_over_the_cells": 5.0, "by_cell_microohm_cm": {"1": 198.0, "2": 217.0, "3": 186.0, "4": 217.0, "5": 200.0, "6": 191.0}, "at_other_broadenings_microohm_cm": {"0.05 eV": 209.0, "0.2 eV": 192.0, "0.4 eV": 183.0}, "notes_on_the_results": {"cautions": ["In cells 1, 2, 3, 4 and 5, the program found no broadening at which the conductivity is level at 300 K.", "The ten checked alloys that were calculated at over 200 µΩ cm came out at 0.5 to 1.4 of their measured values, and mostly too low."]}}, "thermal_conductivity": {"method": "The electrons' part is from the same Kubo–Greenwood sums, in r²SCAN without spin, by our plane-wave PAW DFT code. The vibrations' part is by the harmonic theory of Allen and Feldman, in r²SCAN without spin, by our plane-wave PAW DFT code. That relaxed the atoms of cells 1 and 2 again, and found the force constants by perturbation theory, at 500 eV and Γ with the levels smeared by 0.2 eV. They were interpolated to 4×4×4 wavevectors, and the theory's delta function was given a standard deviation of 0.63 to 0.65 meV. The structure is frozen at every temperature. Anharmonicity and the long free paths of sound waves are left out.", "known_error": "It failed our check on 17 totals from laboratories, with a root-mean-square error of the logarithm of 44%, against 42% for a guess from one resistivity for all. Without one paper's three Fe–Sn films, whose values are indirect, those are 27 and 39%. By a split made afterwards, the seven non-magnetic ones, all bulk glasses of Zr or Pd, give 9 and 15%, but are too few to judge by. The electrons' part has the resistivity's error. In five non-magnetic glasses the vibrations' part was 0.4 to 0.8 of what the measured total leaves after the Wiedemann–Franz law. Only room temperature was compared.", "cautions": ["Some of these results are doubtful; see the notes after them."], "total_at_300_k_w_per_m_k": 4.22, "electrons_part_at_300_k_w_per_m_k": 3.7, "their_lorenz_number_v2_per_k2": 2.48e-08, "vibrations_part_at_300_k_w_per_m_k": 0.52, "total_by_temperature_w_per_m_k": {"100 K": 1.61, "150 K": 2.29, "200 K": 2.95, "250 K": 3.59, "300 K": 4.22, "400 K": 5.5, "500 K": 6.8, "600 K": 8.12}, "notes_on_the_results": {"cautions": ["In cell 1, some interpolated modes away from Γ are imaginary, and are left out."]}}, "thermopower": {"method": "The same Kubo–Greenwood sums, in r²SCAN without spin, by our plane-wave PAW DFT code.", "known_error": "It isn't converged in the mesh or the broadening, and halving or doubling that flipped its sign in about a third of 270 alloys. In three papers' nine glasses, eight of them based on Ca or Ga, its sign was right, and its root-mean-square error was 4 µV/K, against 6 for guessing zero. It didn't follow their changes with composition.", "at_300_k_microvolt_per_k": 0.7, "its_standard_error_over_the_cells": 1.0, "at_other_broadenings_microvolt_per_k": {"0.05 eV": 0.5, "0.2 eV": 0.7}}, "density_of_states": {"method": "Our sums over the same levels, in r²SCAN without spin, by our plane-wave PAW DFT code, each broadened by exp(−x²/s²) with s = 0.15 eV, and counting both spins.", "known_error": "It wasn't checked against measurements. A measured Sommerfeld coefficient is larger than the bare one, by the electrons' coupling to vibrations and spins.", "at_the_fermi_level_per_ev_and_atom": 0.82, "bare_sommerfeld_coefficient_mj_per_k2_and_mole_of_atoms": 1.9, "by_depth_below_the_fermi_level_per_ev_and_atom": {"0.5 eV": 1.04, "1 eV": 1.07, "1.5 eV": 0.96, "2 eV": 0.76, "2.5 eV": 0.47, "3 eV": 0.24, "3.5 eV": 0.35, "4 eV": 0.61, "4.5 eV": 0.55, "5 eV": 0.47, "5.5 eV": 0.43, "6 eV": 0.32, "6.5 eV": 0.07, "7 eV": 0.0, "7.5 eV": 0.0, "8 eV": 0.0}}, "thermodynamics": {"method": "Our harmonic sums over the modes of cells 1 and 2, in r²SCAN without spin, by our plane-wave PAW DFT code, at constant volume and with no part for electrons or spins.", "known_error": "They weren't checked against measurements. They leave out anharmonicity, expansion, the glass transition and the configurational entropy.", "heat_capacity_j_per_g_k": {"100 K": 0.188, "150 K": 0.254, "200 K": 0.289, "250 K": 0.309, "300 K": 0.322, "400 K": 0.335, "500 K": 0.342, "600 K": 0.346}, "vibrational_entropy_at_300_k_j_per_k_and_mole_of_atoms": 29.6, "zero_point_energy_mev_per_atom": 38.6}, "run_times": ["r²SCAN ground state and Kubo–Greenwood sums in our DFT code, 6 runs (98 to 102 atoms): 232 to 304 s each on 16 vCPUs (AMD EPYC).", "r²SCAN relaxation, perturbation theory and Allen–Feldman sums in our DFT code, 2 runs (98 to 102 atoms): 601 to 688 s each on 16 vCPUs (AMD EPYC)."]}